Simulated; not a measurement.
{"formula": "Ba2AlBi2", "space_group": "Ibam", "property": "Bader charges", "method": {"name": "r²SCAN+rVV10, with Bader's analysis of the density", "program": "our DFT code", "known_error": "In our tests on over 100 crystals, our DFT code's and VASP's mean charges of an element differed by 0.01 e in the median, and by about 0.3 e at most, in perchlorates, where our DFT code's match a calculation with all the electrons."}, "notes": ["A Bader charge is not an oxidation state: in a salt it's usually smaller, and in an alloy it also counts how the atoms share the space.", "Our own script averages the atoms' charges, and gives any maximum of the density on a bond between two like atoms of a non-metal or metalloid to those atoms.", "Electrons between the atoms, as in an electride, count as an atom's unless the density has a maximum there.", "The values leave out spin–orbit coupling."], "values": {"mean_charges_e": {"Ba": 1.23, "Al": 0.66, "Bi": -1.56}, "mean_basin_volumes_Å3": {"Ba": 32.1, "Al": 17.6, "Bi": 54.5}}, "structure": {"cell": {"a": 7.337, "b": 14.469, "c": 7.186}, "sites": [["Ba", "8j", 0.1992, 0.3624, 0], ["Al", "4a", 0, 0, 0.25], ["Bi", "8j", 0.2108, 0.1159, 0]], "relaxed_in": "r²SCAN+rVV10", "starting_structure": "a calculated one from the Alexandria database"}, "ground_state": {"method": "r²SCAN+rVV10", "program": "our DFT code", "energy_above_hull_meV_per_atom": 117, "magnetic_order": "none"}, "run_times": {"this_property": ["Our DFT code, r²SCAN+rVV10 single point with Bader charges (10 atoms, 245 k-points): 13 s on 16 vCPUs (AMD EPYC)."]}}